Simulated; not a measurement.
{"formula": "ZnGeAsP", "space_group": "Cc", "property": "point defect", "of": {"defect": "Al on Zn's site"}, "method": {"name": "HSE06 supercell at one k-point, with the atoms held where r²SCAN left them after a search in PBEsol, and corrected for its size", "program": "VASP 6.6.1, with our DFT code for the band gap and the permittivities, and pydefect 0.10.1 for the correction"}, "notes": ["Charges from +1 to −1 were calculated, in a supercell of 48 atoms whose images lie 10.3 Å apart. There, at one mean-value k-point, away from Γ, VASP relaxed ten defect structures with PBEsol, and then, with r²SCAN, the best at each charge that the defect held. A relaxation stops, often at its first step in the second functional, once it is predicted to gain under 4 meV more in the first or 8 meV in the second, and that gain is counted. One that runs out of steps may have up to 50 meV left. The size correction (after Kumagai and Oba) uses a static permittivity of 13.3 to 13.7 by axis.", "Only the nearest neighbours are listed, so longer bonds may be left out.", "A shallow level's depth isn't the hybrid's own, since the model takes its mass and permittivity from the study in r²SCAN.", "The remaining notes are on the crystal's structure and ground state.", "The gap in r²SCAN is typically 20 to 30% too narrow, by our tests."], "caution": "Some of these results are doubtful; see the notes after them.", "structure": {"cell": {"a": 7.87, "b": 7.863, "c": 6.72, "beta": 125.5}, "sites": [["Zn", "4a", 0, 0.1345, 0], ["Ge", "4a", 0.0136, 0.3798, 0.5001], ["As", "4a", 0.1341, 0.1245, 0.7501], ["P", "4a", 0.1317, 0.3781, 0.2505]], "relaxed_in": "r²SCAN", "starting_structure": "a calculated one from the Open Quantum Materials Database"}, "values": {"host_band_gap_eV": 1.61, "stable_charges": [1, 0], "transition_levels": [{"charges": "+1/0", "above_valence_band_eV": 1.59, "below_conduction_band_eV": 0.02, "kind": "shallow donor"}]}, "ground_state": {"method": "r²SCAN", "program": "our DFT code", "energy_above_hull_meV_per_atom": 3, "magnetic_order": "none"}, "notes_on_the_results": {"notes": ["VASP then ran HSE06 on two of the defect's structures and on the perfect cell, with the atoms held. Those are the states that were stable in r²SCAN or might become so, and the hybrid hasn't tested any other charge. The valence-band top is the perfect cell's highest level, moved by r²SCAN's step from its k-point to the true top, and the gap of 1.6 eV is HSE06's by our DFT code.", "As the Fermi level rises through the gap, the defect's charge goes from +1 to 0. (+1/0) is shallow: no deeper state of its electron was found, and a hydrogen-like model with a calculated band mass of 0.24 free-electron masses binds it by roughly 0.018 eV. No negative state was found to be stable in the gap.", "Counting from the valence-band top, the study from r²SCAN's energies, in the same gap, has (+1/0) shallow, about 0.018 eV from the conduction-band bottom by a hydrogen-like model.", "At a charge of +1, it has 2 P at 2.40 Å and 2 As at 2.47 Å, where Zn had 2 P at 2.36 Å and 2 As at 2.45 Å.", "In HSE06 some of the charge is in a band at a charge of 0, so that state is left out.", "At a charge of −1 the extra electrons spread widely from each of the search's usual starting structures that settled in PBEsol, whose conduction band lies too low. So four distorted starting structures were relaxed again at a k-point where that band lies 0.18 eV higher. None gave a settled structure with those electrons localised in the gap. A DX centre isn't ruled out.", "These further numbers aren't settled. A state at a charge of 0 isn't counted, since some of the charge is in a band. If it is counted, then by HSE06's own states, at +1 and 0, (+1/0) lies 0.21 eV inside the conduction band. The energy of so spread an electron depends on the cell. At its one k-point, the perfect crystal's lowest empty level lies 0.62 eV above the conduction-band bottom, and the electron gains up to 0.13 eV by exchange with itself."], "on_the_method": {"known_error": "Twenty donors' levels were 0.13 eV from measured ones on average, but the eight deeper than 0.1 eV were 0.3 off and the worst 1.2."}}, "run_times": {"this_property": ["Our DFT code, r²SCAN single point (8 atoms, 60 k-points): 8 s on 4 vCPUs (AMD EPYC).", "Our DFT code, HSE06 single point with band energies (8 atoms, 100 k-points, bands at 3 k-points): 98 s on 16 vCPUs (AMD EPYC).", "Our DFT code, r²SCAN single point with band energies (8 atoms, 128 k-points, bands at 4 k-points): 13 s on 4 vCPUs (AMD EPYC).", "Our DFT code, r²SCAN DFPT Γ-point phonons, permittivity and Born charges with their ground state (8 atoms, 128 k-points, 432-point k-mesh for the density and further k-points of its own for the field's response): 1.7 min on 16 vCPUs (AMD EPYC).", "pydefect, finite-size charge corrections, 10 runs: 2 to 4 s each on 4 vCPUs (AMD EPYC), summing to 23 s.", "Its runs, timed or not, include those on the perfect crystal, and the semilocal search for the defect's structures."]}}